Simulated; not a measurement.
{"series": "the O vacancy in a stack of SiO₂ on 4H-SiC(1-100), by its depth at interface 2, 4H-SiC(1-100) under SiO₂", "what_changes": "its depth, and with it the local bonds and strain, and the potential of any built-in field, which in a glass is an accident of this small cell", "about": "These values are gathered from the members' own records, and the series may have further members that aren't given here. A pair of members is compared in the methods that have both. The methods disagree on it if two put it in opposite orders, each by more than any stated margin, and it's otherwise too close to tell if one is within that margin. Signs are counted likewise. A percentage is null where the mean size is within the margin. Agreement between methods doesn't show that they're right.", "quantities": [{"quantity": "the level +2/+1, in eV over the valence edge of 4H-SiC", "methods_and_checks": ["Plane-wave PAW DFT, with waves that fade out about a cutoff of 510 eV and end at 561, the one k-point (¼, ¼, ¼) and 0.01 eV of Gaussian smearing. The meta-GGA r²SCAN and the screened hybrid HSE06 each relaxed all the atoms, at a fixed lattice. Each cell is a periodic stack of 200 to 350 atoms or so, and a charge's images are corrected for in a model of layered dielectrics. Each charge has the lowest form that a search found near that site with the charge kept at the defect. Where a level lies outside the stack's gap, one of its charges is only metastable, and may lie several eV over a form that gives its carrier to the bands. A layer's band edges are calculated apart, in the same functional on a k-mesh, and lined up by the potential at its inner atoms. They are the bulk material's, and lack a thin layer's confinement, though a monolayer's are those of the lone sheet. A crystal's have r²SCAN's shift from spin–orbit coupling, which nothing else has, and a glass's lie in the tails of its bands. Against 10 measured levels of dangling bonds at Si and SiC under SiO₂, HSE06 was 0.58 eV off on average (28% of the gap). That failed our check, as it did no better between like cases than predicting no change. On Si its +1/0 levels were on average 0.31 eV too low (28%), and its 0/−1 levels 0.13 eV too high (12%). On SiC those of a C adatom over a second-layer C, which may not be the measured centre, were 2.01 eV too high (62%). On the hollow site, which was tried afterwards, its +1/0 level was 0.43 eV too low (13%), and its 0/−1 level 0.92 eV too high (28%). Against 46 measured levels of main-group defects in bulk crystals, placed in the middle of such stacks' channels, HSE06 gave a value for 43, and was 0.13 eV off on average (7% of the gap). That missed our marks, but beat predicting no change between like cases. Against 24 measured levels of transition metals placed likewise, HSE06 was 0.18 eV off on average (13% of the gap). That passed our check. Against 9 measured levels in insulators, which are less surely assigned, HSE06 gave a value for 7, and was 0.54 eV off on average (8% of the insulator's calculated gap), mostly too low. That missed our marks, but beat predicting no change between like cases. Against 36 measured valence offsets at insulators, HSE06 was 0.73 eV off on average (36% of their size), mostly too low. That missed our marks, but beat predicting no change between like cases. HSE06's isotropic hyperfine couplings were a median of 22% from 9 measured ones. That missed our marks, but beat predicting no change between like cases."], "members": [{"member": "5.5 Å into the amorphous SiO₂ from interface 2, 4H-SiC(1-100) under SiO₂ (at O199, which was bonded to two Si)", "note": "In HSE06 these two charges are never the lowest together.", "HSE06": 1.11, "HISS": 1.44, "TASK": 0.85, "r²SCAN": 0.59}, {"member": "4.6 Å into the amorphous SiO₂ from interface 2, 4H-SiC(1-100) under SiO₂ (at O255, which was bonded to two Si)", "note": "A cell of twice the area moves HSE06's energy of charge +2 by +0.36 eV, so the values aren't converged to better than that.", "HSE06": 1.74, "HISS": 2.11, "TASK": 0.92, "r²SCAN": 1.2}, {"member": "3.2 Å into the amorphous SiO₂ from interface 2, 4H-SiC(1-100) under SiO₂ (at O207, which was bonded to two Si)", "note": "In HSE06 these two charges are never the lowest together. A cell of twice the area moves HSE06's energy of charge +2 by +0.17 eV, so the values aren't converged to better than that.", "HSE06": 0.72, "HISS": 1.04, "TASK": 0.15, "r²SCAN": 0.13}, {"member": "2.6 Å into the amorphous SiO₂ from interface 2, 4H-SiC(1-100) under SiO₂ (at O258, which was bonded to two Si)", "note": "In HSE06 these two charges are never the lowest together.", "HSE06": 0.51, "HISS": 0.86, "TASK": 0.07, "r²SCAN": -0.05}, {"member": "1.2 Å into the amorphous SiO₂ from interface 2, 4H-SiC(1-100) under SiO₂ (at O248, which was bonded to two Si)", "note": "In HSE06 these two charges are never the lowest together. In HSE06's charge −1 and −2 every held start rebonded, so that the defect left the site at which it was made, or spread into the glass. A level to a charge that stayed includes that rearrangement, which needn't be undone when the carrier returns. ", "HSE06": 0.22, "HISS": 0.5, "TASK": -0.19, "r²SCAN": -0.29}, {"member": "0.3 Å into the amorphous SiO₂ from interface 2, 4H-SiC(1-100) under SiO₂ (at O232, which was bonded to two Si)", "note": "In HSE06 these two charges are never the lowest together.", "HSE06": 0.33, "HISS": 0.6, "TASK": -0.14, "r²SCAN": -0.15}], "agreement": {"margin": 0.05, "HISS against HSE06": {"on_each_member's_sign": {"agree": 6, "disagree": 0}, "on_each_pair's_order": {"agree": 15, "disagree": 0}, "mean_difference": 0.32, "mean_absolute_difference_as_percent_of_the_mean_size": 41.5, "mean_absolute_difference_in_changes_between_members_as_percent_of_their_mean_size": 7.1}, "TASK against HSE06": {"on_each_member's_sign": {"agree": 4, "disagree": 2}, "on_each_pair's_order": {"agree": 14, "disagree": 0, "too_close_to_tell": 1}, "mean_difference": -0.495, "mean_absolute_difference_as_percent_of_the_mean_size": 64.1, "mean_absolute_difference_in_changes_between_members_as_percent_of_their_mean_size": 32.6}, "r²SCAN against HSE06": {"on_each_member's_sign": {"agree": 3, "disagree": 2, "too_close_to_tell": 1}, "on_each_pair's_order": {"agree": 15, "disagree": 0}, "mean_difference": -0.533, "mean_absolute_difference_as_percent_of_the_mean_size": 69.1, "mean_absolute_difference_in_changes_between_members_as_percent_of_their_mean_size": 7.1}}}, {"quantity": "the level +2/0, in eV over the valence edge of 4H-SiC", "methods_and_checks": ["Plane-wave PAW DFT, with waves that fade out about a cutoff of 510 eV and end at 561, the one k-point (¼, ¼, ¼) and 0.01 eV of Gaussian smearing. The meta-GGA r²SCAN and the screened hybrid HSE06 each relaxed all the atoms, at a fixed lattice. Each cell is a periodic stack of 200 to 350 atoms or so, and a charge's images are corrected for in a model of layered dielectrics. Each charge has the lowest form that a search found near that site with the charge kept at the defect. Where a level lies outside the stack's gap, one of its charges is only metastable, and may lie several eV over a form that gives its carrier to the bands. A layer's band edges are calculated apart, in the same functional on a k-mesh, and lined up by the potential at its inner atoms. They are the bulk material's, and lack a thin layer's confinement, though a monolayer's are those of the lone sheet. A crystal's have r²SCAN's shift from spin–orbit coupling, which nothing else has, and a glass's lie in the tails of its bands. Against 10 measured levels of dangling bonds at Si and SiC under SiO₂, HSE06 was 0.58 eV off on average (28% of the gap). That failed our check, as it did no better between like cases than predicting no change. On Si its +1/0 levels were on average 0.31 eV too low (28%), and its 0/−1 levels 0.13 eV too high (12%). On SiC those of a C adatom over a second-layer C, which may not be the measured centre, were 2.01 eV too high (62%). On the hollow site, which was tried afterwards, its +1/0 level was 0.43 eV too low (13%), and its 0/−1 level 0.92 eV too high (28%). Against 46 measured levels of main-group defects in bulk crystals, placed in the middle of such stacks' channels, HSE06 gave a value for 43, and was 0.13 eV off on average (7% of the gap). That missed our marks, but beat predicting no change between like cases. Against 24 measured levels of transition metals placed likewise, HSE06 was 0.18 eV off on average (13% of the gap). That passed our check. Against 9 measured levels in insulators, which are less surely assigned, HSE06 gave a value for 7, and was 0.54 eV off on average (8% of the insulator's calculated gap), mostly too low. That missed our marks, but beat predicting no change between like cases. Against 36 measured valence offsets at insulators, HSE06 was 0.73 eV off on average (36% of their size), mostly too low. That missed our marks, but beat predicting no change between like cases. HSE06's isotropic hyperfine couplings were a median of 22% from 9 measured ones. That missed our marks, but beat predicting no change between like cases."], "members": [{"member": "5.5 Å into the amorphous SiO₂ from interface 2, 4H-SiC(1-100) under SiO₂ (at O199, which was bonded to two Si)", "HSE06": 0.53, "HISS": 0.83, "TASK": 0.34, "r²SCAN": 0.08}, {"member": "3.2 Å into the amorphous SiO₂ from interface 2, 4H-SiC(1-100) under SiO₂ (at O207, which was bonded to two Si)", "note": "A cell of twice the area moves HSE06's energy of charge +2 by +0.17 eV, so the values aren't converged to better than that.", "HSE06": 0.12, "HISS": 0.49, "TASK": -0.43, "r²SCAN": -0.36}, {"member": "2.6 Å into the amorphous SiO₂ from interface 2, 4H-SiC(1-100) under SiO₂ (at O258, which was bonded to two Si)", "HSE06": 0.15, "HISS": 0.48, "TASK": -0.25, "r²SCAN": -0.29}, {"member": "1.2 Å into the amorphous SiO₂ from interface 2, 4H-SiC(1-100) under SiO₂ (at O248, which was bonded to two Si)", "note": "In HSE06's charge −1 and −2 every held start rebonded, so that the defect left the site at which it was made, or spread into the glass. A level to a charge that stayed includes that rearrangement, which needn't be undone when the carrier returns. ", "HSE06": 0.14, "HISS": 0.42, "TASK": -0.25, "r²SCAN": -0.26}, {"member": "0.3 Å into the amorphous SiO₂ from interface 2, 4H-SiC(1-100) under SiO₂ (at O232, which was bonded to two Si)", "HSE06": 0.22, "HISS": 0.5, "TASK": -0.19, "r²SCAN": -0.17}], "agreement": {"margin": 0.05, "HISS against HSE06": {"on_each_member's_sign": {"agree": 5, "disagree": 0}, "on_each_pair's_order": {"agree": 5, "disagree": 0, "too_close_to_tell": 5}, "mean_difference": 0.312, "mean_absolute_difference_as_percent_of_the_mean_size": 134.5, "mean_absolute_difference_in_changes_between_members_as_percent_of_their_mean_size": 25.6}, "TASK against HSE06": {"on_each_member's_sign": {"agree": 1, "disagree": 4}, "on_each_pair's_order": {"agree": 7, "disagree": 0, "too_close_to_tell": 3}, "mean_difference": -0.388, "mean_absolute_difference_as_percent_of_the_mean_size": 167.2, "mean_absolute_difference_in_changes_between_members_as_percent_of_their_mean_size": 82.2}, "r²SCAN against HSE06": {"on_each_member's_sign": {"agree": 1, "disagree": 4}, "on_each_pair's_order": {"agree": 7, "disagree": 0, "too_close_to_tell": 3}, "mean_difference": -0.432, "mean_absolute_difference_as_percent_of_the_mean_size": 186.2, "mean_absolute_difference_in_changes_between_members_as_percent_of_their_mean_size": 25.6}}}, {"quantity": "the level +1/0, in eV over the valence edge of 4H-SiC", "methods_and_checks": ["Plane-wave PAW DFT, with waves that fade out about a cutoff of 510 eV and end at 561, the one k-point (¼, ¼, ¼) and 0.01 eV of Gaussian smearing. The meta-GGA r²SCAN and the screened hybrid HSE06 each relaxed all the atoms, at a fixed lattice. Each cell is a periodic stack of 200 to 350 atoms or so, and a charge's images are corrected for in a model of layered dielectrics. Each charge has the lowest form that a search found near that site with the charge kept at the defect. Where a level lies outside the stack's gap, one of its charges is only metastable, and may lie several eV over a form that gives its carrier to the bands. A layer's band edges are calculated apart, in the same functional on a k-mesh, and lined up by the potential at its inner atoms. They are the bulk material's, and lack a thin layer's confinement, though a monolayer's are those of the lone sheet. A crystal's have r²SCAN's shift from spin–orbit coupling, which nothing else has, and a glass's lie in the tails of its bands. Against 10 measured levels of dangling bonds at Si and SiC under SiO₂, HSE06 was 0.58 eV off on average (28% of the gap). That failed our check, as it did no better between like cases than predicting no change. On Si its +1/0 levels were on average 0.31 eV too low (28%), and its 0/−1 levels 0.13 eV too high (12%). On SiC those of a C adatom over a second-layer C, which may not be the measured centre, were 2.01 eV too high (62%). On the hollow site, which was tried afterwards, its +1/0 level was 0.43 eV too low (13%), and its 0/−1 level 0.92 eV too high (28%). Against 46 measured levels of main-group defects in bulk crystals, placed in the middle of such stacks' channels, HSE06 gave a value for 43, and was 0.13 eV off on average (7% of the gap). That missed our marks, but beat predicting no change between like cases. Against 24 measured levels of transition metals placed likewise, HSE06 was 0.18 eV off on average (13% of the gap). That passed our check. Against 9 measured levels in insulators, which are less surely assigned, HSE06 gave a value for 7, and was 0.54 eV off on average (8% of the insulator's calculated gap), mostly too low. That missed our marks, but beat predicting no change between like cases. Against 36 measured valence offsets at insulators, HSE06 was 0.73 eV off on average (36% of their size), mostly too low. That missed our marks, but beat predicting no change between like cases. HSE06's isotropic hyperfine couplings were a median of 22% from 9 measured ones. That missed our marks, but beat predicting no change between like cases."], "members": [{"member": "5.5 Å into the amorphous SiO₂ from interface 2, 4H-SiC(1-100) under SiO₂ (at O199, which was bonded to two Si)", "note": "In HSE06 these two charges are never the lowest together.", "HSE06": -0.05, "HISS": 0.22, "TASK": -0.18, "r²SCAN": -0.42}, {"member": "4.6 Å into the amorphous SiO₂ from interface 2, 4H-SiC(1-100) under SiO₂ (at O255, which was bonded to two Si)", "note": "A cell of twice the area moves HSE06's energy of charge +2 by +0.36 eV, so the values aren't converged to better than that.", "HSE06": 2.12, "HISS": 2.57, "TASK": 1.92, "r²SCAN": 1.76}, {"member": "3.2 Å into the amorphous SiO₂ from interface 2, 4H-SiC(1-100) under SiO₂ (at O207, which was bonded to two Si)", "note": "In HSE06 these two charges are never the lowest together. A cell of twice the area moves HSE06's energy of charge +2 by +0.17 eV, so the values aren't converged to better than that.", "HSE06": -0.48, "HISS": -0.06, "TASK": -1.01, "r²SCAN": -0.85}, {"member": "2.6 Å into the amorphous SiO₂ from interface 2, 4H-SiC(1-100) under SiO₂ (at O258, which was bonded to two Si)", "note": "In HSE06 these two charges are never the lowest together.", "HSE06": -0.21, "HISS": 0.11, "TASK": -0.57, "r²SCAN": -0.53}, {"member": "1.2 Å into the amorphous SiO₂ from interface 2, 4H-SiC(1-100) under SiO₂ (at O248, which was bonded to two Si)", "note": "In HSE06 these two charges are never the lowest together. In HSE06's charge −1 and −2 every held start rebonded, so that the defect left the site at which it was made, or spread into the glass. A level to a charge that stayed includes that rearrangement, which needn't be undone when the carrier returns. ", "HSE06": 0.07, "HISS": 0.33, "TASK": -0.32, "r²SCAN": -0.23}, {"member": "0.3 Å into the amorphous SiO₂ from interface 2, 4H-SiC(1-100) under SiO₂ (at O232, which was bonded to two Si)", "note": "In HSE06 these two charges are never the lowest together.", "HSE06": 0.12, "HISS": 0.39, "TASK": -0.23, "r²SCAN": -0.18}], "agreement": {"margin": 0.05, "HISS against HSE06": {"on_each_member's_sign": {"agree": 4, "disagree": 1, "too_close_to_tell": 1}, "on_each_pair's_order": {"agree": 14, "disagree": 0, "too_close_to_tell": 1}, "mean_difference": 0.332, "mean_absolute_difference_as_percent_of_the_mean_size": 65.2, "mean_absolute_difference_in_changes_between_members_as_percent_of_their_mean_size": 10.3}, "TASK against HSE06": {"on_each_member's_sign": {"agree": 3, "disagree": 2, "too_close_to_tell": 1}, "on_each_pair's_order": {"agree": 12, "disagree": 1, "too_close_to_tell": 2}, "mean_difference": -0.327, "mean_absolute_difference_as_percent_of_the_mean_size": 64.3, "mean_absolute_difference_in_changes_between_members_as_percent_of_their_mean_size": 18.3}, "r²SCAN against HSE06": {"on_each_member's_sign": {"agree": 3, "disagree": 2, "too_close_to_tell": 1}, "on_each_pair's_order": {"agree": 14, "disagree": 0, "too_close_to_tell": 1}, "mean_difference": -0.337, "mean_absolute_difference_as_percent_of_the_mean_size": 66.2, "mean_absolute_difference_in_changes_between_members_as_percent_of_their_mean_size": 4.3}}}, {"quantity": "the formation energy of charge +2, in eV, with atoms exchanged with their elements and the Fermi level at the valence edge of 4H-SiC", "methods_and_checks": ["Plane-wave PAW DFT, with waves that fade out about a cutoff of 510 eV and end at 561, the one k-point (¼, ¼, ¼) and 0.01 eV of Gaussian smearing. The meta-GGA r²SCAN and the screened hybrid HSE06 each relaxed all the atoms, at a fixed lattice. Each cell is a periodic stack of 200 to 350 atoms or so, and a charge's images are corrected for in a model of layered dielectrics. Each charge has the lowest form that a search found near that site with the charge kept at the defect. Where a level lies outside the stack's gap, one of its charges is only metastable, and may lie several eV over a form that gives its carrier to the bands. A layer's band edges are calculated apart, in the same functional on a k-mesh, and lined up by the potential at its inner atoms. They are the bulk material's, and lack a thin layer's confinement, though a monolayer's are those of the lone sheet. A crystal's have r²SCAN's shift from spin–orbit coupling, which nothing else has, and a glass's lie in the tails of its bands. Against 10 measured levels of dangling bonds at Si and SiC under SiO₂, HSE06 was 0.58 eV off on average (28% of the gap). That failed our check, as it did no better between like cases than predicting no change. On Si its +1/0 levels were on average 0.31 eV too low (28%), and its 0/−1 levels 0.13 eV too high (12%). On SiC those of a C adatom over a second-layer C, which may not be the measured centre, were 2.01 eV too high (62%). On the hollow site, which was tried afterwards, its +1/0 level was 0.43 eV too low (13%), and its 0/−1 level 0.92 eV too high (28%). Against 46 measured levels of main-group defects in bulk crystals, placed in the middle of such stacks' channels, HSE06 gave a value for 43, and was 0.13 eV off on average (7% of the gap). That missed our marks, but beat predicting no change between like cases. Against 24 measured levels of transition metals placed likewise, HSE06 was 0.18 eV off on average (13% of the gap). That passed our check. Against 9 measured levels in insulators, which are less surely assigned, HSE06 gave a value for 7, and was 0.54 eV off on average (8% of the insulator's calculated gap), mostly too low. That missed our marks, but beat predicting no change between like cases. Against 36 measured valence offsets at insulators, HSE06 was 0.73 eV off on average (36% of their size), mostly too low. That missed our marks, but beat predicting no change between like cases. HSE06's isotropic hyperfine couplings were a median of 22% from 9 measured ones. That missed our marks, but beat predicting no change between like cases."], "members": [{"member": "5.5 Å into the amorphous SiO₂ from interface 2, 4H-SiC(1-100) under SiO₂ (at O199, which was bonded to two Si)", "HSE06": 4.35, "HISS": 4.18, "r²SCAN": 5.4}, {"member": "4.6 Å into the amorphous SiO₂ from interface 2, 4H-SiC(1-100) under SiO₂ (at O255, which was bonded to two Si)", "note": "A cell of twice the area moves HSE06's energy of charge +2 by +0.36 eV, so the values aren't converged to better than that.", "HSE06": 2.78, "HISS": 2.47, "r²SCAN": 3.8}, {"member": "3.2 Å into the amorphous SiO₂ from interface 2, 4H-SiC(1-100) under SiO₂ (at O207, which was bonded to two Si)", "note": "A cell of twice the area moves HSE06's energy of charge +2 by +0.17 eV, so the values aren't converged to better than that.", "HSE06": 5.98, "HISS": 5.76, "r²SCAN": 7.06}, {"member": "2.6 Å into the amorphous SiO₂ from interface 2, 4H-SiC(1-100) under SiO₂ (at O258, which was bonded to two Si)", "HSE06": 5.01, "HISS": 4.8, "r²SCAN": 6.04}, {"member": "1.2 Å into the amorphous SiO₂ from interface 2, 4H-SiC(1-100) under SiO₂ (at O248, which was bonded to two Si)", "note": "In HSE06's charge −1 and −2 every held start rebonded, so that the defect left the site at which it was made, or spread into the glass. A level to a charge that stayed includes that rearrangement, which needn't be undone when the carrier returns. ", "HSE06": 5.48, "HISS": 5.34, "r²SCAN": 6.48}, {"member": "0.3 Å into the amorphous SiO₂ from interface 2, 4H-SiC(1-100) under SiO₂ (at O232, which was bonded to two Si)", "HSE06": 5.02, "HISS": 4.86, "r²SCAN": 6.0}], "agreement": {"margin": 0.05, "all methods": {"on_each_member's_sign": {"agree": 6, "disagree": 0}, "on_each_pair's_order": {"agree": 14, "disagree": 0, "too_close_to_tell": 1}}, "HISS against HSE06": {"on_each_member's_sign": {"agree": 6, "disagree": 0}, "on_each_pair's_order": {"agree": 14, "disagree": 0, "too_close_to_tell": 1}, "mean_difference": -0.202, "mean_absolute_difference_as_percent_of_the_mean_size": 4.2, "mean_absolute_difference_in_changes_between_members_as_percent_of_their_mean_size": 5.5}, "r²SCAN against HSE06": {"on_each_member's_sign": {"agree": 6, "disagree": 0}, "on_each_pair's_order": {"agree": 14, "disagree": 0, "too_close_to_tell": 1}, "mean_difference": 1.03, "mean_absolute_difference_as_percent_of_the_mean_size": 21.5, "mean_absolute_difference_in_changes_between_members_as_percent_of_their_mean_size": 3.4}}}, {"quantity": "the formation energy of charge +1, in eV, with atoms exchanged with their elements and the Fermi level at the valence edge of 4H-SiC", "methods_and_checks": ["Plane-wave PAW DFT, with waves that fade out about a cutoff of 510 eV and end at 561, the one k-point (¼, ¼, ¼) and 0.01 eV of Gaussian smearing. The meta-GGA r²SCAN and the screened hybrid HSE06 each relaxed all the atoms, at a fixed lattice. Each cell is a periodic stack of 200 to 350 atoms or so, and a charge's images are corrected for in a model of layered dielectrics. Each charge has the lowest form that a search found near that site with the charge kept at the defect. Where a level lies outside the stack's gap, one of its charges is only metastable, and may lie several eV over a form that gives its carrier to the bands. A layer's band edges are calculated apart, in the same functional on a k-mesh, and lined up by the potential at its inner atoms. They are the bulk material's, and lack a thin layer's confinement, though a monolayer's are those of the lone sheet. A crystal's have r²SCAN's shift from spin–orbit coupling, which nothing else has, and a glass's lie in the tails of its bands. Against 10 measured levels of dangling bonds at Si and SiC under SiO₂, HSE06 was 0.58 eV off on average (28% of the gap). That failed our check, as it did no better between like cases than predicting no change. On Si its +1/0 levels were on average 0.31 eV too low (28%), and its 0/−1 levels 0.13 eV too high (12%). On SiC those of a C adatom over a second-layer C, which may not be the measured centre, were 2.01 eV too high (62%). On the hollow site, which was tried afterwards, its +1/0 level was 0.43 eV too low (13%), and its 0/−1 level 0.92 eV too high (28%). Against 46 measured levels of main-group defects in bulk crystals, placed in the middle of such stacks' channels, HSE06 gave a value for 43, and was 0.13 eV off on average (7% of the gap). That missed our marks, but beat predicting no change between like cases. Against 24 measured levels of transition metals placed likewise, HSE06 was 0.18 eV off on average (13% of the gap). That passed our check. Against 9 measured levels in insulators, which are less surely assigned, HSE06 gave a value for 7, and was 0.54 eV off on average (8% of the insulator's calculated gap), mostly too low. That missed our marks, but beat predicting no change between like cases. Against 36 measured valence offsets at insulators, HSE06 was 0.73 eV off on average (36% of their size), mostly too low. That missed our marks, but beat predicting no change between like cases. HSE06's isotropic hyperfine couplings were a median of 22% from 9 measured ones. That missed our marks, but beat predicting no change between like cases."], "members": [{"member": "5.5 Å into the amorphous SiO₂ from interface 2, 4H-SiC(1-100) under SiO₂ (at O199, which was bonded to two Si)", "HSE06": 5.46, "HISS": 5.62, "r²SCAN": 5.99}, {"member": "4.6 Å into the amorphous SiO₂ from interface 2, 4H-SiC(1-100) under SiO₂ (at O255, which was bonded to two Si)", "note": "A cell of twice the area moves HSE06's energy of charge +2 by +0.36 eV, so the values aren't converged to better than that.", "HSE06": 4.51, "HISS": 4.58, "r²SCAN": 4.99}, {"member": "3.2 Å into the amorphous SiO₂ from interface 2, 4H-SiC(1-100) under SiO₂ (at O207, which was bonded to two Si)", "note": "A cell of twice the area moves HSE06's energy of charge +2 by +0.17 eV, so the values aren't converged to better than that.", "HSE06": 6.7, "HISS": 6.8, "r²SCAN": 7.19}, {"member": "2.6 Å into the amorphous SiO₂ from interface 2, 4H-SiC(1-100) under SiO₂ (at O258, which was bonded to two Si)", "HSE06": 5.51, "HISS": 5.66, "r²SCAN": 5.99}, {"member": "1.2 Å into the amorphous SiO₂ from interface 2, 4H-SiC(1-100) under SiO₂ (at O248, which was bonded to two Si)", "note": "In HSE06's charge −1 and −2 every held start rebonded, so that the defect left the site at which it was made, or spread into the glass. A level to a charge that stayed includes that rearrangement, which needn't be undone when the carrier returns. ", "HSE06": 5.71, "HISS": 5.84, "r²SCAN": 6.19}, {"member": "0.3 Å into the amorphous SiO₂ from interface 2, 4H-SiC(1-100) under SiO₂ (at O232, which was bonded to two Si)", "HSE06": 5.35, "HISS": 5.46, "r²SCAN": 5.85}], "agreement": {"margin": 0.05, "all methods": {"on_each_member's_sign": {"agree": 6, "disagree": 0}, "on_each_pair's_order": {"agree": 14, "disagree": 0, "too_close_to_tell": 1}}, "HISS against HSE06": {"on_each_member's_sign": {"agree": 6, "disagree": 0}, "on_each_pair's_order": {"agree": 14, "disagree": 0, "too_close_to_tell": 1}, "mean_difference": 0.12, "mean_absolute_difference_as_percent_of_the_mean_size": 2.2, "mean_absolute_difference_in_changes_between_members_as_percent_of_their_mean_size": 5.1}, "r²SCAN against HSE06": {"on_each_member's_sign": {"agree": 6, "disagree": 0}, "on_each_pair's_order": {"agree": 14, "disagree": 0, "too_close_to_tell": 1}, "mean_difference": 0.493, "mean_absolute_difference_as_percent_of_the_mean_size": 8.9, "mean_absolute_difference_in_changes_between_members_as_percent_of_their_mean_size": 2.6}}}, {"quantity": "the formation energy of charge 0, in eV, with atoms exchanged with their elements", "methods_and_checks": ["Plane-wave PAW DFT, with waves that fade out about a cutoff of 510 eV and end at 561, the one k-point (¼, ¼, ¼) and 0.01 eV of Gaussian smearing. The meta-GGA r²SCAN and the screened hybrid HSE06 each relaxed all the atoms, at a fixed lattice. Each cell is a periodic stack of 200 to 350 atoms or so, and a charge's images are corrected for in a model of layered dielectrics. Each charge has the lowest form that a search found near that site with the charge kept at the defect. Where a level lies outside the stack's gap, one of its charges is only metastable, and may lie several eV over a form that gives its carrier to the bands. A layer's band edges are calculated apart, in the same functional on a k-mesh, and lined up by the potential at its inner atoms. They are the bulk material's, and lack a thin layer's confinement, though a monolayer's are those of the lone sheet. A crystal's have r²SCAN's shift from spin–orbit coupling, which nothing else has, and a glass's lie in the tails of its bands. Against 10 measured levels of dangling bonds at Si and SiC under SiO₂, HSE06 was 0.58 eV off on average (28% of the gap). That failed our check, as it did no better between like cases than predicting no change. On Si its +1/0 levels were on average 0.31 eV too low (28%), and its 0/−1 levels 0.13 eV too high (12%). On SiC those of a C adatom over a second-layer C, which may not be the measured centre, were 2.01 eV too high (62%). On the hollow site, which was tried afterwards, its +1/0 level was 0.43 eV too low (13%), and its 0/−1 level 0.92 eV too high (28%). Against 46 measured levels of main-group defects in bulk crystals, placed in the middle of such stacks' channels, HSE06 gave a value for 43, and was 0.13 eV off on average (7% of the gap). That missed our marks, but beat predicting no change between like cases. Against 24 measured levels of transition metals placed likewise, HSE06 was 0.18 eV off on average (13% of the gap). That passed our check. Against 9 measured levels in insulators, which are less surely assigned, HSE06 gave a value for 7, and was 0.54 eV off on average (8% of the insulator's calculated gap), mostly too low. That missed our marks, but beat predicting no change between like cases. Against 36 measured valence offsets at insulators, HSE06 was 0.73 eV off on average (36% of their size), mostly too low. That missed our marks, but beat predicting no change between like cases. HSE06's isotropic hyperfine couplings were a median of 22% from 9 measured ones. That missed our marks, but beat predicting no change between like cases."], "members": [{"member": "5.5 Å into the amorphous SiO₂ from interface 2, 4H-SiC(1-100) under SiO₂ (at O199, which was bonded to two Si)", "HSE06": 5.4, "HISS": 5.85, "r²SCAN": 5.57}, {"member": "4.6 Å into the amorphous SiO₂ from interface 2, 4H-SiC(1-100) under SiO₂ (at O255, which was bonded to two Si)", "note": "A cell of twice the area moves HSE06's energy of charge +2 by +0.36 eV, so the values aren't converged to better than that.", "HSE06": 6.63, "HISS": 7.16, "r²SCAN": 6.75}, {"member": "3.2 Å into the amorphous SiO₂ from interface 2, 4H-SiC(1-100) under SiO₂ (at O207, which was bonded to two Si)", "note": "A cell of twice the area moves HSE06's energy of charge +2 by +0.17 eV, so the values aren't converged to better than that.", "HSE06": 6.23, "HISS": 6.74, "r²SCAN": 6.35}, {"member": "2.6 Å into the amorphous SiO₂ from interface 2, 4H-SiC(1-100) under SiO₂ (at O258, which was bonded to two Si)", "HSE06": 5.31, "HISS": 5.77, "r²SCAN": 5.46}, {"member": "1.2 Å into the amorphous SiO₂ from interface 2, 4H-SiC(1-100) under SiO₂ (at O248, which was bonded to two Si)", "note": "In HSE06's charge −1 and −2 every held start rebonded, so that the defect left the site at which it was made, or spread into the glass. A level to a charge that stayed includes that rearrangement, which needn't be undone when the carrier returns. ", "HSE06": 5.77, "HISS": 6.17, "r²SCAN": 5.96}, {"member": "0.3 Å into the amorphous SiO₂ from interface 2, 4H-SiC(1-100) under SiO₂ (at O232, which was bonded to two Si)", "HSE06": 5.47, "HISS": 5.85, "r²SCAN": 5.67}], "agreement": {"margin": 0.05, "all methods": {"on_each_member's_sign": {"agree": 6, "disagree": 0}, "on_each_pair's_order": {"agree": 14, "disagree": 0, "too_close_to_tell": 1}}, "HISS against HSE06": {"on_each_member's_sign": {"agree": 6, "disagree": 0}, "on_each_pair's_order": {"agree": 14, "disagree": 0, "too_close_to_tell": 1}, "mean_difference": 0.455, "mean_absolute_difference_as_percent_of_the_mean_size": 7.8, "mean_absolute_difference_in_changes_between_members_as_percent_of_their_mean_size": 11.6}, "r²SCAN against HSE06": {"on_each_member's_sign": {"agree": 6, "disagree": 0}, "on_each_pair's_order": {"agree": 15, "disagree": 0}, "mean_difference": 0.158, "mean_absolute_difference_as_percent_of_the_mean_size": 2.7, "mean_absolute_difference_in_changes_between_members_as_percent_of_their_mean_size": 6.7}}}]}